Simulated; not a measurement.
{"formula": "CrSeS", "space_group": "P-3m1", "property": "dielectric response", "method": {"name": "r²SCAN+rVV10 finite displacements for the vibrations and the Born charges, by forces and Berry phases, and PBEsol+U (U = 2.8 eV on Cr) perturbation theory for the electronic permittivity, at 0 K, in its magnetic order and averaged over that order's domains", "program": "dft", "known_error": "In our tests on magnetic insulators, nearly all with a U, PBEsol's electronic permittivity on its own structures was typically 17% above the measured one (17 crystals, whose mean errors ran from 5 to 40%), and in CrN, where it stood in as it does here, both permittivities were about 35% above those of one measured film, but no tested crystal was made of layers or chains."}, "notes": ["The remaining notes are on the crystal's structure and ground state.", "Without a U, the gap in r²SCAN+rVV10 of a compound with moments on an open d shell can be several times too narrow.", "r²SCAN+rVV10 can choose the wrong magnetic order, or give one to a crystal that really has none."], "caution": "Some of these results are doubtful; see the notes after them.", "values": {"static_permittivity": null, "electronic_permittivity": null, "ionic_permittivity": null, "refractive_index": null, "principal_refractive_indices": null, "birefringence": null, "reflectance_below_the_gap": null, "electronic_polarisability_Å3_per_formula_unit": null, "static_permittivity_tensor": null, "electronic_permittivity_tensor": null, "born_charges_e": null, "infrared_active_frequencies_cm-1": null, "permittivity_that_each_adds": null, "other_optical_frequencies_cm-1": null, "highest_polar_longitudinal_frequency_cm-1": null}, "structure": {"cell": {"a": 3.214, "c": 12.527}, "sites": [["Cr", "2c", 0, 0, 0.2341], ["Se", "2d", "1/3", "2/3", 0.3635], ["S", "2d", "1/3", "2/3", 0.1224]], "relaxed_in": "r²SCAN+rVV10", "starting_structure": "a calculated one from the Open Quantum Materials Database"}, "ground_state": {"method": "r²SCAN+rVV10", "program": "dft", "energy_above_hull_meV_per_atom": 205, "magnetic_order": "antiferromagnetic", "kind_of_order_is_decided_in_this_method": false}, "notes_on_the_results": {"notes": ["Perturbation theory here doesn't take r²SCAN with spin, so the electronic permittivity is PBEsol+U's, on the same structure. HSE06 gave no electronic permittivity. The response to a field didn't converge with the k-points of our usual mesh, and no finer one was run. So PBEsol stood in for HSE06, with a U of 2.8 eV on Cr. In our tests PBEsol+U's value was 8 to 34% above HSE06's in seven magnets, and 81% in one with a narrow gap, so it doesn't compare well with another crystal's in HSE06.", "The numbers that follow are only as calculated, and are too unsure to count as results. In PBEsol+U the gap is only 0.07 eV, under our limit of 0.1 eV, below which the response to a field may not be converged.", "Electronic permittivity ε∞, with the ions held: 46.94 in the plane of a and b and 11.42 along c, with a mean of 35.10. Well below the gap and above the vibrations, the mean gives a refractive index of 5.925, and the birefringence is 3.472, with the lower index for a field along c.", "Born charges in e, as means over directions: Cr −1.36 (principal values −1.93, −1.93 and −0.22), Se +0.89 (principal values +0.15, +1.26 and +1.26), S +0.46 (principal values +0.07, +0.66 and +0.66).", "Static permittivity, with the ions free and the cell held: 48.0 in the plane of a and b and 11.4 along c, with a mean of 35.8. Of the 0.69 that the ions add to the mean permittivity, 0.43 comes from the vibration at 353 cm⁻¹ (kinetic energy 56% Cr and 40% S) and 0.26 from that at 175 cm⁻¹ (47% Se, 41% S and 12% Cr). The polar vibrations' mean frequency, weighted by what each adds and taken over inverse squares, is 241 cm⁻¹.", "Optical vibrations at Γ, without the longitudinal shift, in cm⁻¹: 24 (×2), 48, 175* (×2), 178 (×2), 246*, 254, 353* (×2), 354 (×2), 410*, 415. Those marked * are infrared-active. The lowest optical vibration's kinetic energy is 50% Se, 32% Cr and 19% S, and the highest one's 53% S and 46% Cr. With the field that a long polar wave brings, the polar vibrations reach 410 cm⁻¹ at most, so the highest frequency is still the 415 of one that isn't polar.", "For comparison, the crystal was relaxed again and calculated wholly in PBEsol, with a U of 2.8 eV on Cr, without dispersion forces. Its volume there is 1.6% larger, and its space group is P2/c. Its gap on the k-mesh is then 0.32 eV. That gives a mean electronic permittivity of 37.50 and a static one of 39.2, with the lowest vibration at 19 cm⁻¹. That relaxation, and any run in PBEsol with phonons or Berry phases, count in this record's times, but not in its values.", "The remaining notes are on the crystal's structure and ground state.", "The magnetic order is undecided, since the states that were compared may fill their orbitals differently.", "In its magnetic order, a distortion strains the crystal by up to 0.7% and shifts atoms by up to 0.02 Å, which is averaged out in the structure that is given."]}, "run_times": {"this_property": ["r²SCAN+rVV10 finite-difference Γ-point phonons with their ground state (24 atoms, 80 k-points, spin-polarised): 21 min on 16 vCPUs (Intel Xeon).", "r²SCAN+rVV10 single point with Berry-phase polarisation, 19 runs (24 atoms, 252 k-points, spin-polarised): 53 s to 7.3 min each on 16 vCPUs (Intel Xeon), summing to 93 min.", "HSE06 single point (24 atoms, 25 k-points, spin-polarised): 68 s on 16 vCPUs (AMD EPYC).", "HSE06 DFPT permittivity and Born charges with their ground state (24 atoms, 25 k-points, spin-polarised): 3.5 h on 32 vCPUs (Intel Xeon).", "PBEsol+U single point, 15 runs (24 atoms, spin-polarised): from 12 s (12 k-points, light settings) to 42 s (25 k-points) on 4 vCPUs (Intel Xeon), summing to 5.6 min.", "PBEsol+U single point, 2 runs (24 atoms, spin-polarised): 25 s (96 k-points) and 31 s (80 k-points) on 16 vCPUs (Intel Xeon).", "PBEsol+U search for the lowest filling of the orbitals, 3 runs (24 atoms, 9 k-points, spin-polarised, light settings): 22 to 28 s each on 4 vCPUs (Intel Xeon), summing to 73 s.", "PBEsol+U single point with band energies, 7 runs (24 atoms, 80 k-points, spin-polarised): from 33 s (bands at 15 k-points) to 2.0 min (bands at 109 k-points) on 16 vCPUs (Intel Xeon), summing to 7.8 min.", "PBEsol+U DFPT permittivity and Born charges with their ground state (24 atoms, 80 k-points, spin-polarised): 36 min on 32 vCPUs (Intel Xeon).", "PBEsol+U relaxation, 3 runs (24 atoms, spin-polarised): from 19 s (48 k-points, 2 steps) to 62 s (48 k-points, 11 steps) on 16 vCPUs (Intel Xeon), summing to 1.8 min.", "PBEsol+U DFPT Γ-point phonons, permittivity and Born charges with their ground state (24 atoms, 80 k-points, 308-point k-mesh for the density and further k-points of its own for the field's response, spin-polarised): 13 min on 32 vCPUs (Intel Xeon).", "Together these used 171 vCPU-hours."]}}